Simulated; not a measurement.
{"material": "amorphous Ge₂₃Sb₁₈Te₅₉", "family": "chalcogenide glasses", "design": {"Ge": 23, "As": 0, "Sb": 18, "Si": 0, "Ga": 0, "chalcogens": {"Te": 100}}, "nominal_atomic_percent": {"Ge": 23, "Sb": 18, "Te": 59.0}, "method": "A learned potential (a NEP fitted to r²SCAN-D3) cooled 16 melts of about 400 atoms from 1400 K at 0.5 K/ps in LAMMPS. The melts were cooled under 0.1 GPa, which was then released. The densities and neighbours are the potential's, at 300 K, over the 13 that stayed amorphous. The mean coordination counts an atom's neighbours, which lie within 1.18 times the sum of the covalent radii. The neighbours are counted in the same way. The rest are means over small cells, which the potential quenched faster. r²SCAN-D3 in the DFT code relaxed the atoms without spin, in a cell whose volume the potential had set, and HSE06 was run on the result. A gap lies between a cell's highest filled and lowest empty levels at Γ. The gap without tail states leaves about four orbitals per hundred atoms out of each band. The formation energy is from the elements' crystals, with no correction. The quench is many orders of magnitude faster than any real melt's, and the glass has no hydrogen or pores, so a deposited film may be denser or lighter. This composition may crystallise or unmix when it is really melted. In tests r²SCAN-D3 lowered the potential's resting cells by 20 to 75 meV/atom, so the potential's structures are approximate.", "check_against_measurements": {"summary": "This method's density was compared with 44 bulk chalcogenide glasses. It was 5% low on average and 12% low at worst, and a change between any two was off by 4.4% (root mean square). Between like glasses of one series it did no better than keeping the volume of an atom constant. The error follows the composition, for a reason that is unchecked. Ge–As–Se glasses with at most 25% Ge and at least 60% Se were 6 to 10% too light and GeS₂ 12%, while selenides with 33 to 40% Ge were within 2%, glasses with Ga within about 3%, and tellurides 0 to 5% too light. The number density is the same quantity over the known mean mass, so it has the same errors. No deposited film was compared, and nor was any gap, formation energy or coordination number.", "properties": {"density": {"bar": "met", "least_change_taken_as_resolved": "13%"}, "number density": {"bar": "met", "least_change_taken_as_resolved": "13%"}}}, "density_g_per_cm3": {"mean": 5.767, "standard_error": 0.015}, "atoms_per_nm3": {"mean": 30.489, "standard_error": 0.078}, "mean_coordination": {"mean": 3.096, "standard_error": 0.02}, "formation_energy_ev_per_atom": {"mean": 0.019, "standard_error": 0.004}, "r2scan_gap_ev": {"mean": 0.404, "standard_error": 0.046}, "r2scan_gap_without_tail_states_ev": {"mean": 0.932, "standard_error": 0.015}, "hse06_gap_ev": {"mean": 0.583, "standard_error": 0.06}, "hse06_gap_without_tail_states_ev": {"mean": 1.205, "standard_error": 0.019}, "each_glass_density_g_per_cm3": [5.782, 5.69, 5.874, 5.738, 5.676, 5.744, 5.825, 5.742, 5.77, 5.806, 5.763, 5.801, 5.758], "neighbours": {"Ge": {"Ge": {"number": 0.161, "distance_angstrom": 2.606}, "Sb": {"number": 0.058, "distance_angstrom": 2.794}, "Te": {"number": 3.412, "distance_angstrom": 2.782}}, "Sb": {"Ge": {"number": 0.074, "distance_angstrom": 2.794}, "Sb": {"number": 0.066, "distance_angstrom": 3.053}, "Te": {"number": 3.802, "distance_angstrom": 2.992}}, "Te": {"Ge": {"number": 1.33, "distance_angstrom": 2.782}, "Sb": {"number": 1.16, "distance_angstrom": 2.992}, "Te": {"number": 0.14, "distance_angstrom": 2.939}}}, "small_cells": {"asked": 6, "relaxed": 6, "with_hse06": 6, "whose_relaxation_ended_early": 0, "with_crystalline_order": 0}, "run_times": ["a learned potential's quench at 0.5 K/ps in LAMMPS, 4 melts to a run, 4 runs (400 atoms): 5,570 to 6,731 s each on 4 vCPUs (AMD EPYC).", "a learned potential's quench of 6 small cells in LAMMPS (78 atoms): 208 s on 4 vCPUs (AMD EPYC).", "r²SCAN-D3 relaxation, 6 runs (78 to 79 atoms): 244 to 568 s each on 16 vCPUs (AMD EPYC, Intel Xeon).", "r²SCAN-D3 single point, 6 runs (78 to 79 atoms): 9 to 31 s each on 16 vCPUs (AMD EPYC, Intel Xeon).", "HSE06 single point, 6 runs (78 to 79 atoms): 25 to 118 s each on 16 vCPUs (AMD EPYC, Intel Xeon)."]}